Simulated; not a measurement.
{"formula": "InIr2O6", "space_group": "P2_1/m", "property": "magnetic ordering temperature, exchange couplings and magnons", "method": {"name": "r²SCAN linear response, with a classical Monte Carlo", "program": "The DFT code and UppASD 6.0.2", "known_error": "Our tests had too few crystals with such spins to give its error."}, "notes": ["These values belong to the calculated collinear order, which may well not be the real one, and another order would have others.", "The spins are turned slightly, with all the electrons free to relax, and the energy is mapped on E = −Σ J e·e over pairs of unit vectors, so a positive J favours parallel spins.", "In our runs on cells with fewer spins, where it is known, the moment that turns with each is usually 4 to 30% larger than a spin's size as it's given here, and more for the heavier d metals. So the magnons' bandwidth, and any speed, are probably too high by as much.", "The response is on a k-mesh of 64 points, with 372 empty bands and a smearing of 0.05 eV.", "Moments on 4d and 5d elements, here Ir, often shrink when they're turned far, which this model leaves out. Of the insulators on which we first tested this response against measurement, only one had such spins.", "The Curie–Weiss temperature is much rougher than an ordering temperature, and can have the wrong sign where couplings compete.", "An element's sites are numbered as they come in the structure.", "The values leave out spin–orbit coupling.", "The remaining notes are on the crystal's structure and ground state.", "The ground state's band edges weren't searched for again with spin–orbit coupling, so its gap with that may be too wide. The ground state's two gaps alone don't show whether spin–orbit coupling has inverted the bands.", "The gap of an oxide of Zn, Cd, In or tetravalent Sn in r²SCAN is often half the real one.", "r²SCAN can choose the wrong magnetic order, or give one to a crystal that really has none."], "caution": "Some of these results are doubtful; see the notes after them.", "structure": {"cell": {"a": 4.738, "b": 8.922, "c": 4.893, "beta": 90.66}, "sites": [["In", "2e", 0.0108, 0.25, 0.2085], ["Ir", "4f", 0.4977, 0.0781, 0.7201], ["O", "2e", 0.2744, 0.25, 0.5684], ["O", "2e", 0.7132, 0.25, 0.8717], ["O", "4f", 0.2382, 0.5794, 0.5864], ["O", "4f", 0.2855, 0.077, 0.0597]], "relaxed_in": "r²SCAN", "starting_structure": "a calculated one from the Alexandria database"}, "values": {"neel_temperature_K": null}, "ground_state": {"method": "r²SCAN", "program": "dft", "energy_above_hull_meV_per_atom": 88, "magnetic_order": "antiferromagnetic"}, "notes_on_the_results": {"notes": ["None of the figures below is given as a value, since its spins lie on molecules or small clusters, whose atoms turn together, and the model takes each atom for a spin of its own.", "In this calculation it is an insulator. That is judged on a k-mesh, between whose points so narrow a gap may close. Its spins are Ir 0.29 and O3 0.10 μB, as the DFT code shares out the whole cell's spin among its atoms, which gives them much of what they induce around them.", "The chief couplings in meV, each with the first atom's number of such neighbours and how their spins lie: Ir–O3 +11.8 (1 at 1.97 Å, parallel), +8.4 (1 at 1.97 Å, parallel); Ir–Ir +7.5 (1 at 2.57 Å, parallel), +3.7 (1 at 3.07 Å, parallel), −0.8 (1 at 3.07 Å, opposed), +0.9 (2 at 4.95 Å, parallel); O3–O3 +0.9 (1 at 2.79 Å, opposed), +2.3 (1 at 2.99 Å, parallel), +0.39 (1 at 3.04 Å, parallel).", "All of one atom's couplings add up to: Ir +37.6, O3 +22.7 meV. In such a sum each counts as positive where it favours this order. The model fades them out between 7 and 14 Å, and each sum is of the faded ones, though the chief couplings are given whole. In the model, parallel spins lie 1.7 meV per spin above this order, with the structure held.", "In the model this order is stable against every small turn, so no spiral, canting or other order lies lower.", "In a classical Monte Carlo (UppASD) it orders at 43 K, against 122 K in mean field. The Curie–Weiss temperature is +85 K.", "Magnons, by UppASD's linear spin-wave theory without anisotropy: their band is 571 meV wide, and long waves travel at 13 km/s in the fastest direction and 9.5 in the slowest. The highest magnons lie above this calculation's gap of about 0.11 eV, though the theory assumes that they lie far below the electrons' own excitations. So their bandwidth may be far too high.", "With the same couplings, quantum spins that all had one S would have mean-field and Curie–Weiss temperatures (S + 1)/S times as large as these classical ones. But the model's moments differ in size, and if the real spins do too, no such factor holds.", "The remaining notes are on the crystal's structure and ground state.", "The crystal's relaxation began in space group P-31m with 9 atoms in the primitive cell, and didn't keep that symmetry.", "The pattern of the opposed spins is in doubt, since the order that was lowest in rougher runs seems to lack a change of structure by which the ground state gained.", "Against the structure on which the magnetic orders were first compared, the lowest one's relaxation strains the crystal by up to 2.8% and shifts atoms by up to 0.21 Å."]}, "run_times": {"this_property": ["r²SCAN single point (36 atoms, 36 k-points, spin-polarised, light settings): 13 s on 16 vCPUs (AMD EPYC).", "r²SCAN single point with exchange couplings (36 atoms, 64 k-points, spin-polarised): 62 min on 16 vCPUs (AMD EPYC).", "UppASD, classical Heisenberg Monte Carlo temperature scan with the model's ground state and spin waves (16 spins and 3,520 couplings per cell, supercells of some thousands of spins): 18 s on 16 vCPUs (Intel Xeon).", "Together these used 17 vCPU-hours."]}}